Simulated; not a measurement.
{"formula": "CaAu6In5", "space_group": "C2/m", "property": "optical response and colour of a metal", "method": {"name": "r²SCAN", "program": "dft", "known_error": "In our tests on 21 metals, its reflectance near 633 nm missed the measured one by 4 percentage points in the median, but by 19 to 28 in copper, TiN and AuAl₂, and in an earlier test by 38 in VN."}, "notes": ["The spectrum is that of independent particles, without local fields or spin–orbit coupling. The free electrons' damping isn't calculated, but taken as 0.1 eV. The transitions between bands are smeared by 0.1 eV, and their lifetimes, which would smooth peaks and dips, are left out.", "A reflectance is a flat surface's at normal incidence, and the colour is that of its mirror reflection in daylight. They and ε are means over polarisations. The film is free-standing and has that mean ε, and the sunlight is AM1.5G. The sphere is far smaller than the wavelength, and a value for a range is a mean over photon energy.", "r²SCAN puts the filled d bands of Au too high, so any transitions from them begin too low, in a true metal by some tenths of an eV.", "The lowest plasmon is taken as the first energy at which ε₁ rises through zero with an ε₂ under 2, or under 5 if that zero is sharp. The strongest peak of energy loss can lie far higher. Over 8 eV ε₁ often grazes zero, so the plasmon can be many eV wide, and another zero could have counted. Its energy hasn't been tested against measurement."], "structure": {"cell": {"a": 17.457, "b": 4.257, "c": 7.595, "beta": 107.92}, "sites": [["Ca", "2a", 0, 0, 0], ["Au", "4i", 0.1599, 0, 0.516], ["Au", "4i", 0.1919, 0, 0.0224], ["Au", "4i", 0.4667, 0, 0.7035], ["In", "2c", 0, 0, 0.5], ["In", "4i", 0.3156, 0, 0.7388], ["In", "4i", 0.3648, 0, 0.2341]], "relaxed_in": "r²SCAN", "starting_structure": "a calculated one from the Alexandria database"}, "values": {"unscreened_plasma_energy_of_free_electrons_eV": 5.33, "least_unscreened_plasma_energy_over_polarisations_eV": 3.93, "polarisation_of_plasmon_and_onset": "in the direction in which the crystal conducts best", "lowest_plasmon_eV": 10.81, "interband_onset_eV": null, "reflectance_percent": {"450 nm": 72, "550 nm": 74, "633 nm": 76, "650 nm": 77}, "permittivity_at_633_nm": {"ε1": -19, "ε2": 17}, "interband_ε2": {"0.5 eV": 144, "0.75 eV": 84, "1 eV": 52, "1.25 eV": 39, "1.5 eV": 30, "2 eV": 17, "3 eV": 7.9, "5 eV": 4.0}, "plasmonic_quality_−ε1/ε2_at_633_nm": 1.1, "colour_CIELAB": {"L*": 89, "a*": 0, "b*": 2, "C*": 2}, "sunlight_absorbed_by_an_opaque_piece_percent": 23, "daylight_through_a_10_nm_film_percent": 23, "width_of_hyperbolic_range_eV": 0.0, "absorption_of_a_small_sphere_in_water_um2_per_um3": {"400 to 700 nm": 14, "700 to 1350 nm": 2.5}, "mean_interband_ε2_from_800_to_2500_nm": 63}, "ground_state": {"method": "r²SCAN", "program": "dft", "energy_above_hull_meV_per_atom": 81, "magnetic_order": "none"}, "notes_on_the_results": {"notes": ["The free electrons' plasma energy is 5.33 eV (6.1 along b, 5.7 at 10° from a and 3.9 nearly perpendicular to the ab plane). The plasmon is given for light polarised in the direction in which the crystal conducts best. With the transitions between bands, the lowest plasmon lies at 10.81 eV, where that polarisation's ε₁ rises through zero and ε₂, with the free electrons' part, is 1.1.", "For light polarised in the direction in which the crystal conducts best, the ε₂ of the transitions between bands is already over 1 at 0.3 eV, the lowest energy that is looked at, so no onset is given. A clear window, in which it stays under 1 just above the plasmon, is looked for only where the plasmon lies under 5 eV.", "At 633 nm, depending on the polarisation, the reflectance runs from 71 to 79%, a contrast of 9 points by the unrounded values.", "The absorption of a small sphere of it in water has no strong, clear peak between 0.5 and 5 eV, but rises to 120 μm² per μm³ by 5 eV. The sphere's plasmon needs ε₁ near −3.5 and a small ε₂.", "The remaining notes are on the crystal's structure and ground state.", "The crystal's relaxation began in space group P-1 with 12 atoms in the primitive cell, and ended within 0.03 Å of the higher symmetry of space group C2/m."]}, "run_times": {"this_property": ["r²SCAN single point with independent-particle optics (12 atoms, 250 k-points, 179 bands, k·p interpolation between the k-points): 3.0 min on 16 vCPUs (Intel Xeon)."]}}